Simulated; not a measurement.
{"reaction": "Ga(NEt2) → Ga + NEt2", "what": "Loss of NEt2 from (diethylamido)gallium as a radical, in the gas", "ligands": {"NEt2": "diethylamido"}, "about": "Each species is calculated as one uncharged molecule in vacuum, in its lowest form found, whatever its form in a real solid, liquid or vapour. Molecules are chosen to fill series, and some have never been made.", "series": ["Loss of NEt2 from M(NEt2) as a radical, in the gas", "Loss of X from GaX as a radical, in the gas"], "method": {"program": "The DFT code, in Gaussian basis sets, with all electrons and scalar relativity (X2C).", "structures": "Shapes, conformers and spins were searched with the learned potential OrbMol-v2. The lowest few of each spin were then relaxed in PBE0-D3(BJ), which also gave the harmonic vibrations. That used x2c-TZVPPall on C and H, and the energies' basis on other atoms.", "energies": "Single points on those structures, each with a search for lower electronic states, in x2c-TZVPPall (quadruple zeta from K on) with added diffuse functions, and with no counterpoise correction. Open shells are unrestricted, and so is a singlet where that lowers it. Each species has the spin that is lowest in ωB97M-V, which is the main method. ωB97M(2) is a double hybrid.", "CCSD(T)": "On restricted Hartree–Fock orbitals, in x2c-TZVPPall, plus MP2's change on going to x2c-QZVPPall with added diffuse functions. Hf to Hg instead have cc-pwCVTZ-PP and cc-pwCVQZ-PP, with core potentials. The valence is correlated, with any shells just under it, and the rest is frozen. It isn't extrapolated to a complete basis.", "thermal_terms": "An ideal gas at 1 bar, of rigid rotors with PBE0-D3(BJ)'s unscaled harmonic vibrations. The entropy of modes under about 100 cm⁻¹ is damped by Grimme's formula. Only one conformer counts, so entropies and free energies of floppy molecules are rough. All the methods share these terms, and the spin–orbit shift.", "charges_and_bond_orders": "Intrinsic charges and spin populations come from the DFT code's own form of intrinsic atomic orbitals, and bond orders are Wiberg–Mayer indices in similar orbitals.", "spin_orbit_coupling": "Only degenerate radicals' first-order lowering is counted, from their PBE0 orbitals, or for a free atom from the DFT code's built-in PBE atom."}, "check_against_measurements": "This reaction counts as unchecked, as the check had too few cases like it. On 36 measured main-group bond enthalpies (nearly all to H, halogens or alkyls, and none of them to Ga or In), ωB97M-V is off by a mean of 10 kJ/mol (3.1%), and passes the marks that were set beforehand.", "check_of_the_search": "Of 139 random reactions that were searched again, with 2.5 times the effort and other random starts, 0 of 263 species and 2 of 32 saddles came out over 4 kJ/mol lower. The largest fall in a barrier was 41 kJ/mol (13%). The reaction enthalpies moved by a mean of 0.1 kJ/mol (0.04%). That leaves out 1 whose repeat hadn't ended.", "products_less_reactants": {"enthalpy_at_298_K_kJ_per_mol": {"ωB97M-V": 296.3, "PBE0-D3(BJ)": 290.8, "r²SCAN-D4": 288.7, "ωB97M(2)": 307.7, "CCSD(T)": 306.6}, "agreement": "The 5 values agree on its sign. They span 19 kJ/mol, or 6% of ωB97M-V's.", "its_parts_kJ_per_mol": {"ωB97M-V electronic energy": 308.7, "spin–orbit shift": -7.1, "PBE0-D3(BJ) zero-point energy": -8.6, "heating to 298 K": 3.3}, "PBE0-D3(BJ)_entropy_at_298_K_J_per_mol_K": 136, "ωB97M-V_Gibbs_energy_at_1_bar_kJ_per_mol": {"298 K": 256, "500 K": 228, "700 K": 200}, "D3(BJ)_dispersion's_part_of_PBE0's_value_kJ_per_mol": 13.1}, "the_broken_bond_in_PBE0-D3(BJ)": {"ligand": "NEt2", "distances_Å": {"Ga–N": 1.894}, "bond_order": 1.05, "relaxed_force_constant_N_per_m": 251, "ligand's_intrinsic_charge_e": -0.28, "ligand's_Bader_charge_e": -0.57, "electronic_energy_to_part_the_unrelaxed_fragments_kJ_per_mol": 303, "their_relaxation_afterwards_kJ_per_mol": {"the rest": 0, "the ligand": -2}}, "ceilings_on_the_rate": {"method": "A rough ceiling, as no path was searched: the equilibrium constant, times the rate at which the two products would rejoin if every collision of hard spheres 5 Å across did so, and at most kT/h. A barrier to rejoining, a change of spin or the need to line up makes the real rate lower, perhaps by powers of ten. It's the forward rate alone, in the high-pressure limit, so a small molecule at a reactor's pressure can be far slower, and a surface far faster. The rates aren't checked against measurements, and an error of 10 kJ/mol changes one 8-fold at 300 °C. The methods share their entropies, whose error can be tenfold too, and isn't in the spread.", "200 °C": {"log10_of_the_rate_per_s": {"ωB97M-V": -15.8, "PBE0-D3(BJ)": -15.2, "r²SCAN-D4": -14.9, "ωB97M(2)": -17.0, "CCSD(T)": -16.9}, "spread_across_methods_in_powers_of_ten": 2.1, "in_ωB97M-V": {"set_by": "the products' parting", "ΔH_kJ_per_mol": 298, "log10_of_the_prefactor_of_exp(−ΔH/RT)_per_s": 17.1}}, "300 °C": {"log10_of_the_rate_per_s": {"ωB97M-V": -10.1, "PBE0-D3(BJ)": -9.6, "r²SCAN-D4": -9.4, "ωB97M(2)": -11.1, "CCSD(T)": -11.0}, "spread_across_methods_in_powers_of_ten": 1.7, "in_ωB97M-V": {"set_by": "the products' parting", "ΔH_kJ_per_mol": 298, "log10_of_the_prefactor_of_exp(−ΔH/RT)_per_s": 17.1}}, "400 °C": {"log10_of_the_rate_per_s": {"ωB97M-V": -6.1, "PBE0-D3(BJ)": -5.7, "r²SCAN-D4": -5.5, "ωB97M(2)": -7.0, "CCSD(T)": -6.9}, "spread_across_methods_in_powers_of_ten": 1.5, "in_ωB97M-V": {"set_by": "the products' parting", "ΔH_kJ_per_mol": 299, "log10_of_the_prefactor_of_exp(−ΔH/RT)_per_s": 17.1}}}, "species": [{"species": "Ga(NEt2)", "name": "(diethylamido)gallium", "formula": "C4H10GaN", "spin": "singlet", "spins_tried": ["singlet", "triplet"], "starts_relaxed": {"by the learned potential": 38, "by DFT, until clearly higher": 4}, "in_PBE0-D3(BJ)": {"bonds_to_the_centre": [{"ligand": "NEt2", "count": 1, "distances_Å": {"Ga–N": 1.894}, "bond_order": 1.05, "relaxed_force_constant_N_per_m": 251, "ligand's_intrinsic_charge_e": -0.28}], "centre's_charge_e": {"intrinsic": 0.28, "Bader": 0.57}, "dipole_moment_D": 1.01, "highest_filled_level_eV": -5.95, "orbital_gap_eV": 5.0, "zero_point_energy_kJ_per_mol": 361.1, "entropy_at_298_K_J_per_mol_K": 369, "strongest_harmonic_infrared_bands_[cm⁻¹,km/mol]": [[1207, 52], [1225, 99], [2953, 233], [2960, 85], [3125, 65]], "atoms_Å": "Ga 0.000 0.000 0.000; C 0.644 3.001 -0.232; C -0.504 2.662 -1.161; N -0.862 1.269 -1.110; C -1.950 0.946 -1.995; C -2.329 -0.520 -1.940; H 0.390 2.782 0.809; H 1.545 2.437 -0.492; H 0.894 4.061 -0.292; H -1.373 3.289 -0.901; H -0.230 2.948 -2.189; H -2.836 1.555 -1.749; H -1.690 1.211 -3.033; H -3.156 -0.734 -2.619; H -2.646 -0.811 -0.934; H -1.490 -1.158 -2.234"}}, {"species": "Ga", "name": "gallium atom", "formula": "Ga", "spin": "doublet", "⟨S²⟩_in_ωB97M-V": 0.753, "spins_tried": ["doublet", "quartet"], "in_PBE0-D3(BJ)": {"centre's_intrinsic_spin_population": 1.0, "dipole_moment_D": 0.0, "highest_filled_level_eV": -3.76, "orbital_gap_eV": 1.87, "zero_point_energy_kJ_per_mol": 0.0, "entropy_at_298_K_J_per_mol_K": 169, "atoms_Å": "Ga 0.000 0.000 0.000"}}, {"species": "NEt2", "name": "diethylaminyl radical", "formula": "C4H10N", "smiles": "CC[N]CC", "spin": "doublet", "⟨S²⟩_in_ωB97M-V": 0.754}], "run_times": ["search over shapes, conformers and spins, with the learned potential OrbMol-v2, 2 runs (15 to 16 atoms): 29 to 47 s each on 4 vCPUs (AMD EPYC).", "PBE0-D3(BJ) relaxations and vibrations, in the DFT code (16 atoms): 193 s on 8 vCPUs (AMD EPYC).", "single points in four functionals, with PBE0's charges and bond orders, in the DFT code (16 atoms): 69 s on 8 vCPUs (AMD EPYC).", "PBE0-D3(BJ) relaxations and vibrations, in the DFT code, 2 runs (1 to 15 atoms): 8 to 48 s each on 4 vCPUs (AMD EPYC).", "single points in four functionals, with PBE0's charges and bond orders, in the DFT code, 2 runs (1 to 15 atoms): 12 to 64 s each on 4 vCPUs (AMD EPYC).", "CCSD(T) in a triple-zeta basis, and MP2 in a quadruple-zeta one, in the DFT code, 2 runs (15 to 16 atoms): 104 to 129 s each on 16 vCPUs (AMD EPYC).", "CCSD(T) in a triple-zeta basis, and MP2 in a quadruple-zeta one, in the DFT code (1 atoms): 7 s on 4 vCPUs (AMD EPYC).", "PBE0-D3(BJ) single points of the two unrelaxed fragments, in the DFT code (1 atoms): 10 s on 4 vCPUs (AMD EPYC)."]}